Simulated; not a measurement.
{"formula": "Cs2Te3", "space_group": "Cmc2_1", "property": "point defect", "of": {"defect": "interstitial H"}, "method": {"name": "r²SCAN+rVV10 supercell at one k-point, searched from several starting structures in PBEsol, corrected for its size, and set against HSE06's band edges", "program": "VASP 6.6.1, with our DFT code for the band edges and the permittivity, and pydefect 0.10.1 for the correction"}, "notes": ["Charges from +1 to −1 were calculated, in a supercell of 50 atoms whose images lie 12.1 Å apart. There, at one mean-value k-point, away from Γ, VASP relaxed 13 defect structures with PBEsol, and then, with r²SCAN+rVV10, the best at each charge that the defect held. A relaxation stops, often at its first step in the second functional, once it is predicted to gain under 4 meV more in the first or 8 meV in the second, and that gain is counted. One that runs out of steps may have up to 50 meV left. The size correction (after Kumagai and Oba) uses a static permittivity of 6.0 to 14.5 by axis.", "H₂ is taken as no richer than at 1000 K and 1 bar, and all else is at 0 K.", "The remaining notes are on the crystal's structure and ground state.", "Without spin–orbit coupling, a narrow gap in r²SCAN+rVV10 of a compound of Sb, Te, Hg or Tl can be too wide as well as too narrow."], "caution": "Some of these results are doubtful; see the notes after them.", "structure": {"cell": {"a": 8.581, "b": 12.132, "c": 8.567}, "sites": [["Cs", "4a", 0, 0.0802, 0], ["Cs", "4a", 0, 0.4095, 0.2168], ["Te", "4a", 0, 0.2808, 0.6539], ["Te", "8b", 0.2495, 0.3326, 0.8516]], "relaxed_in": "r²SCAN+rVV10", "starting_structure": "a calculated one from the Materials Project"}, "values": {"host_band_gap_eV": 1.16, "stable_charges": [1, 0, -1], "transition_levels": [{"charges": "+1/0", "above_valence_band_eV": 0.74, "below_conduction_band_eV": 0.43}, {"charges": "0/-1", "above_valence_band_eV": 1.05, "below_conduction_band_eV": 0.11}], "formation_energy_with_fermi_level_at_valence_band_top_eV": {"+1": 0.68, "0": 1.42, "-1": 2.47}, "formation_energy_with_fermi_level_in_mid_gap_eV": 1.27, "growth_for_these_energies": {"favours_the_defect": "most", "chemical_potentials_from_elements_at_0_K_eV": {"H": -0.71}, "in_equilibrium_with": ["H₂ gas at 1000 K and 1 bar"]}, "unpaired_electrons": {"+1": 0, "0": 1, "-1": 0}, "capture_of_a_carrier": {"charge_before": 0, "captures": "hole", "zero_phonon_line_eV": 0.74, "relaxation_energy_eV": 0.24, "mean_phonon_energy_meV": 17, "huang_rhys_factor": null, "classical_barrier_to_nonradiative_capture_eV": 0.26, "emission_peak_if_radiative_eV": 0.5, "emission_width_at_300_K_eV": 0.27}}, "ground_state": {"method": "r²SCAN+rVV10", "program": "our DFT code", "energy_above_hull_meV_per_atom": 0, "magnetic_order": "none"}, "notes_on_the_results": {"notes": ["Aligned by the mean electrostatic potential, HSE06's valence-band top lies 0.28 eV below r²SCAN+rVV10's, and its conduction-band bottom 0.13 eV above r²SCAN+rVV10's, whose gap is 0.76 eV with the supercell's settings. These values leave out spin–orbit coupling, which narrows the ground state's gap by 0.05 eV. Unless it is said below, a deep level stays put while those edges move, so its depth changes by that edge's shift.", "At a charge of +1, it has 1 Te at 1.68 Å. At a charge of 0, with one unpaired electron and 61% of the atoms' spin on three Te, it has 1 Te at 1.68 Å. At a charge of −1, it has 1 Te at 1.75 Å.", "At a charge of 0 the defect can capture a hole from the valence-band top, which frees 0.74 eV. The atoms then move, by 9.3 amu^½ Å in mass-weighted distance, and give 0.24 eV to phonons, so the emission peaks at 0.50 eV. By the forces that set off that motion, the phonons' mean energy is 17 meV, and so the Huang–Rhys factor is 14. That makes the band 0.15 eV wide at half its height in the cold, and 0.27 eV at 300 K. The two states' parabolas cross 0.26 eV up, which is the classical barrier to capture without light. Any error in HSE06's gap passes into these energies. Stiff modes rule the phonons' mean energy, and far softer ones the atoms' motion, so that Huang–Rhys factor can't be trusted. In our tests in GaN, this method's emission peaks were 0.15 to 0.9 eV too low.", "H is bonded at −1 as it is at +1, so it isn't a hydride there, and the two electrons are on the host.", "The level (0/−1) lies inside r²SCAN's own conduction band, and would leave the gap if it moved with that edge to HSE06's. The level (0/−1) lies so near the conduction-band bottom that the charge −1 may not be stable. Only its likeliest places were calculated, so a lower one may have been missed. Only the nearest neighbours are listed, so longer bonds may be left out."], "on_the_method": {"known_error": "This sort of defect wasn't checked systematically, but donors' levels deeper than 0.1 eV were 0.4 eV from measured ones on average, and anion vacancies' 0.6 eV; formation energies were 0.5 eV off for Schottky and Frenkel pairs, nearly all in halides, and a like calculation of neutral oxygen vacancies was 0.8 eV off."}}, "run_times": {"this_property": ["Our DFT code, r²SCAN single point, 2 runs (10 atoms): 14 s (3×3×3 k-mesh) and 29 s (90 k-points) on 4 vCPUs (AMD EPYC).", "Our DFT code, r²SCAN single point with band energies (10 atoms, 60 k-points, bands at 78 k-points): 23 s on 16 vCPUs (AMD EPYC).", "Our DFT code, r²SCAN single point with band energies (10 atoms, 60 k-points, bands at 17 k-points): 37 s on 4 vCPUs (AMD EPYC).", "Our DFT code, HSE06 single point with band energies (10 atoms, 48 k-points, bands at 3 k-points): 2.4 min on 32 vCPUs (Intel Xeon).", "Our DFT code, r²SCAN single point with band energies (10 atoms, 48 k-points, bands at 4 k-points): 20 s on 4 vCPUs (AMD EPYC).", "Our DFT code, r²SCAN DFPT Γ-point phonons, permittivity and Born charges with their ground state (10 atoms, 60 k-points, 240-point k-mesh for the density and further k-points of its own for the field's response): 5.3 min on 16 vCPUs (Intel Xeon).", "pydefect, finite-size charge corrections, 15 runs: 2 to 3 s each on 4 vCPUs (Intel Xeon), summing to 35 s.", "Its runs, timed or not, include those on the perfect crystal, and any on an element, but not those behind its hull of competing phases."]}}